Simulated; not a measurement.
{"material": "amorphous SiO₂/largely crystalline HfO₂ with an oxide layer of 50% Ga and 50% Tc", "family": "dipole layers between amorphous silica and largely crystalline hafnia", "design": {"dopant": "Ga", "codopant": "Tc", "share": 50}, "added_cations_1e14_per_cm2": {"Ga": 3.63, "Tc": 3.63}, "method": "Learned potentials made this structure. NEP89 quenched the two films, and PET-MAD relaxed them, and then, with every mass set to 25 u, melted the middle of the stack at 5000 K, held it at 3200 K for 4.5 ps, cooled it to 1400 K in 9 ps and then to 100 K, and relaxed it. r²SCAN at 500 eV (PAW, Γ point, dipole correction) then relaxed it for up to 12 steps, towards 0.12 eV/Å. Atoms tagged 0 stayed where the potentials put them, and those tagged 2 moved as one body. The undoped stacks' and crystalline oxides' values were calculated beforehand in the DFT code, with the same PAW files. A threshold shift is the vacuum step of a blank, which is the same stack with a layer of HfO₂, less this stack's. In trials with Tc alone, no chain of bonds joined the silica to the hafnia in 8 of 11 cells. The shift of such a cell is that of two separate faces with the oxide between them, and not of a bonded gate stack.", "check_against_measurements": "This method missed its check: for six elements, differences between mean shifts were 0.32 V off, where 0.25 was allowed and predicting no change gives 0.44. That supports a large change's direction, and not its size. The other quantities are unchecked. No measured shift was compared for Ga. No measured shift was compared for Tc.", "limits": "There is no silicon channel, gate metal or fixed charge, and the layer was put at the interface by hand. The potentials have no explicit long-range electrostatics. PET-MAD's energies favour large dipoles more than r²SCAN's do, so it probably exaggerates differences between layers. The slab's free faces can set its gap. The melt's height is fixed by an assumed volume for each oxide, which the added thickness mostly repeats.", "note": "This is one small glass. Its step scatters from glass to glass by 0.6 to 1.2 V, depending on the layer, so only the mean of many is a prediction. A state's shares are as the DFT code divides it among the atoms, and another division would give other shares.", "zero_of_the_shifts": "The blank only adds HfO₂ to HfO₂, which should shift nothing, yet its vacuum step lies 0.26 ± 0.05 V from that of the stack with no layer, for an unknown cause. So the zero of these shifts is unsure by about that much, and those from the blank were mostly more negative than the measured ones. This layer's mean shift is negative from the blank and positive from the stack with no layer, so the calculation doesn't show which way it moves a threshold.", "threshold_shift_of_all_cells_V": {"mean": -0.066, "standard_error": 0.079, "cells": 108, "mean_from_the_stack_with_no_layer": 0.228}, "r2SCAN": {"vacuum_step_hafnia_less_silica_eV": -1.635, "slab_gap_eV": 1.581, "highest_filled_state_shares": {"O": 0.95, "Si": 0.0, "Hf": 0.04, "Ga": 0.01, "Tc": 0.0}, "lowest_empty_state_shares": {"O": 0.5, "Si": 0.0, "Hf": 0.01, "Ga": 0.01, "Tc": 0.48}, "threshold_shift_V": -0.141, "largest_force_left_eV_per_angstrom": 0.085, "dopants": {"Ga": {"effective_coordination_number": 3.86, "oxygen_bond_angstrom": 1.861, "share_of_its_oxygens_on_Si": 0.06, "share_of_its_oxygens_on_Hf": 0.82}, "Tc": {"effective_coordination_number": 3.86, "oxygen_bond_angstrom": 1.727, "share_of_its_oxygens_on_Si": 0.06, "share_of_its_oxygens_on_Hf": 0.41}}, "Si_O_Si_bridges": 45, "oxygens_on_one_Si": 6, "O_O_bonds": 0}, "structure_from_the_learned_potentials": {"cell_angstrom": [10.5, 10.5, 31.0], "elements": "O O Si O Si Si Si O O O O Si O O O O O O O Si O Si O Si O Si Si O O Si O Si O O O O O Si O O Si O Si Si O O Si O O O O Si Si O O O Si O Si O O O O O O O O Si O Si Si O O O O O Hf O O Hf Hf Hf O O Hf O O O O O Hf O O Hf Hf Hf Hf O O O O O Hf O Hf O O O Hf O O O O O O O Hf Hf Hf Hf Hf O Hf Hf O O O O O O Hf O O Hf O O O Hf O O Hf O O O Ga O Tc Ga O Tc O Tc O O O O O O O O O Tc O Ga Ga O O O O O O O", "tags": "1010111001001001011010101001001001000011101110100000010011100111011000101121211111112112222112121211112112212112222211111121211111112111122111111111111111111111111111111111", "positions_angstrom": [[3.703, 1.236, 9.998], [4.858, 1.587, 7.699], [5.018, 6.899, 9.592], [4.294, 5.002, 6.778], [0.673, 1.702, 12.819], [3.465, 1.807, 11.481], [6.048, 0.02, 16.009], [9.667, 4.363, 6.182], [8.791, 8.791, 8.325], [1.896, 1.538, 11.747], [9.619, 6.216, 7.845], [8.195, 3.984, 6.803], [4.278, 5.978, 10.736], [8.882, 0.385, 5.231], [7.023, 5.058, 6.446], [10.457, 2.308, 15.861], [2.601, 3.229, 5.966], [4.496, 1.006, 12.413], [6.998, 3.486, 17.318], [2.325, 1.642, 6.067], [9.885, 5.74, 12.247], [7.65, 1.052, 6.076], [5.594, 9.008, 12.592], [9.894, 7.629, 8.582], [6.021, 0.366, 14.409], [5.708, 5.776, 7.034], [1.197, 8.036, 6.306], [7.853, 7.592, 11.873], [0.794, 8.129, 7.903], [0.125, 5.529, 6.751], [5.92, 8.108, 10.222], [8.999, 10.402, 8.331], [2.305, 1.253, 7.67], [3.662, 5.264, 13.257], [0.942, 1.291, 5.324], [7.701, 0.554, 7.628], [5.988, 5.991, 8.622], [3.509, 1.893, 8.577], [7.508, 10.229, 11.332], [7.999, 5.221, 10.567], [3.421, 4.939, 11.644], [0.524, 9.231, 5.453], [6.756, 8.756, 11.484], [4.931, 10.26, 13.377], [10.2, 3.899, 10.366], [8.339, 3.732, 8.399], [0.346, 4.506, 11.748], [3.242, 3.494, 8.586], [4.696, 9.592, 7.143], [5.389, 7.23, 6.373], [7.774, 2.646, 6.024], [4.857, 0.524, 6.441], [4.173, 8.086, 7.05], [8.049, 2.431, 10.77], [3.883, 7.493, 8.544], [3.593, 0.827, 5.458], [8.603, 3.793, 10.004], [9.706, 9.894, 20.331], [8.85, 6.478, 11.216], [1.544, 5.079, 7.411], [6.196, 0.616, 5.543], [9.773, 1.001, 12.298], [3.853, 3.389, 11.492], [9.815, 7.275, 10.158], [0.556, 6.672, 5.685], [9.398, 0.453, 9.773], [1.828, 5.085, 11.401], [10.387, 0.167, 5.811], [2.803, 8.039, 6.19], [2.924, 4.26, 7.181], [8.641, 0.918, 11.117], [10.269, 0.291, 7.421], [4.891, 2.912, 22.652], [8.463, 1.137, 22.963], [6.005, 4.662, 23.946], [5.438, 1.216, 19.548], [1.73, 6.408, 24.922], [4.958, 6.393, 22.436], [3.612, 9.951, 14.255], [1.665, 6.608, 20.933], [6.646, 7.807, 17.835], [5.56, 9.8, 20.172], [2.06, 8.977, 16.858], [8.362, 8.373, 22.953], [9.415, 1.159, 24.7], [7.293, 2.706, 21.325], [2.013, 3.099, 19.169], [6.003, 1.161, 23.953], [8.201, 2.909, 25.047], [3.06, 8.16, 24.884], [6.893, 6.414, 23.327], [6.318, 7.902, 20.589], [0.018, 7.013, 17.03], [1.73, 9.905, 24.926], [3.942, 8.156, 23.046], [6.894, 2.91, 23.328], [1.192, 9.667, 20.96], [8.199, 6.404, 25.043], [0.434, 8.009, 21.74], [8.477, 7.504, 18.921], [0.072, 8.793, 14.969], [2.44, 2.825, 23.078], [9.417, 4.66, 24.688], [10.005, 3.201, 21.049], [3.518, 1.556, 18.891], [3.056, 1.157, 24.874], [10.478, 2.901, 23.984], [2.509, 4.717, 21.417], [6.893, 9.911, 23.331], [8.426, 4.457, 22.978], [2.479, 6.556, 23.057], [8.199, 9.905, 25.053], [10.478, 6.407, 23.987], [10.477, 9.905, 23.996], [6.003, 8.161, 23.954], [0.69, 4.654, 25.76], [3.948, 4.64, 23.013], [3.936, 1.193, 22.99], [4.925, 6.43, 20.128], [1.552, 2.888, 21.178], [9.367, 5.77, 18.515], [7.11, 9.599, 18.794], [9.415, 8.16, 24.696], [8.421, 8.319, 20.841], [3.058, 4.661, 24.872], [8.039, 6.371, 21.578], [2.17, 4.033, 16.793], [2.477, 9.864, 22.936], [0.018, 1.65, 18.427], [4.624, 0.608, 16.644], [6.436, 3.204, 19.492], [4.943, 9.94, 22.239], [0.69, 1.16, 25.769], [9.039, 1.339, 21.002], [5.744, 6.144, 18.342], [8.141, 1.704, 19.21], [3.392, 7.888, 21.039], [1.729, 2.906, 24.92], [0.689, 8.154, 25.768], [2.224, 1.434, 17.125], [2.998, 1.046, 15.298], [3.213, 1.659, 20.984], [0.616, 1.053, 21.459], [4.724, 8.52, 18.671], [8.9, 4.719, 21.173], [7.378, 0.796, 16.499], [2.936, 4.755, 14.888], [3.126, 4.476, 18.322], [3.626, 5.868, 15.948], [0.686, 2.73, 17.293], [8.464, 3.987, 15.02], [0.338, 8.651, 16.604], [10.248, 4.22, 17.588], [3.052, 6.082, 19.167], [9.748, 9.759, 17.405], [8.072, 4.579, 19.438], [1.294, 1.119, 14.191], [0.395, 3.319, 12.852], [5.444, 4.591, 20.584], [4.54, 3.309, 18.412], [7.33, 10.12, 21.304], [7.288, 4.602, 16.037], [1.322, 8.097, 19.4], [2.89, 8.56, 18.597], [8.202, 0.369, 18.01], [3.4, 2.99, 14.765], [10.442, 5.7, 20.202], [5.901, 4.844, 15.117], [2.794, 10.206, 19.488], [6.239, 8.901, 16.241], [1.351, 5.175, 14.604], [7.903, 6.147, 16.767]]}, "structure_after_r2SCAN": {"cell_angstrom": [10.5, 10.5, 31.0], "elements": "O O Si O Si Si Si O O O O Si O O O O O O O Si O Si O Si O Si Si O O Si O Si O O O O O Si O O Si O Si Si O O Si O O O O Si Si O O O Si O Si O O O O O O O O Si O Si Si O O O O O Hf O O Hf Hf Hf O O Hf O O O O O Hf O O Hf Hf Hf Hf O O O O O Hf O Hf O O O Hf O O O O O O O Hf Hf Hf Hf Hf O Hf Hf O O O O O O Hf O O Hf O O O Hf O O Hf O O O Ga O Tc Ga O Tc O Tc O O O O O O O O O Tc O Ga Ga O O O O O O O", "tags": "1010111001001001011010101001001001000011101110100000010011100111011000101121211111112112222112121211112112212112222211111121211111112111122111111111111111111111111111111111", "positions_angstrom": [[3.6, 1.243, 10.003], [4.858, 1.587, 7.699], [5.022, 6.913, 9.586], [4.294, 5.002, 6.778], [0.63, 1.767, 12.881], [3.421, 1.843, 11.481], [6.088, 0.531, 15.885], [9.667, 4.363, 6.182], [8.791, 8.791, 8.325], [1.893, 1.531, 11.873], [9.619, 6.216, 7.845], [8.195, 3.984, 6.803], [4.261, 5.986, 10.702], [8.882, 0.385, 5.231], [7.023, 5.058, 6.446], [10.484, 2.946, 15.831], [2.601, 3.229, 5.966], [4.561, 1.106, 12.314], [6.656, 4.197, 17.305], [2.325, 1.642, 6.067], [9.838, 5.785, 12.253], [7.65, 1.052, 6.076], [5.569, 9.12, 12.647], [9.894, 7.629, 8.582], [6.148, 0.609, 14.264], [5.708, 5.776, 7.034], [1.197, 8.036, 6.306], [7.811, 7.628, 11.885], [0.794, 8.129, 7.903], [0.125, 5.529, 6.751], [5.878, 8.128, 10.268], [8.999, 10.402, 8.331], [2.305, 1.253, 7.67], [3.66, 5.358, 13.205], [0.942, 1.291, 5.324], [7.701, 0.554, 7.628], [5.988, 5.991, 8.622], [3.509, 1.893, 8.577], [7.495, 10.258, 11.344], [7.97, 5.252, 10.56], [3.369, 4.988, 11.6], [0.524, 9.231, 5.453], [6.711, 8.807, 11.525], [4.958, 10.455, 13.378], [10.176, 3.942, 10.372], [8.339, 3.732, 8.399], [0.308, 4.568, 11.748], [3.242, 3.494, 8.586], [4.696, 9.592, 7.143], [5.389, 7.23, 6.373], [7.774, 2.646, 6.024], [4.857, 0.524, 6.441], [4.173, 8.086, 7.05], [8.035, 2.46, 10.766], [3.883, 7.493, 8.544], [3.593, 0.827, 5.458], [8.582, 3.822, 10.003], [9.4, 10.698, 20.472], [8.807, 6.516, 11.215], [1.544, 5.079, 7.411], [6.196, 0.616, 5.543], [9.754, 1.062, 12.304], [3.762, 3.434, 11.48], [9.791, 7.291, 10.161], [0.556, 6.672, 5.685], [9.378, 0.464, 9.778], [1.78, 5.173, 11.396], [10.387, 0.167, 5.811], [2.803, 8.039, 6.19], [2.924, 4.26, 7.181], [8.625, 0.95, 11.12], [10.269, 0.291, 7.421], [4.579, 3.749, 22.717], [8.147, 1.971, 23.013], [5.687, 5.508, 23.992], [5.189, 2.047, 19.583], [1.412, 7.255, 24.969], [4.667, 7.238, 22.484], [3.644, 10.284, 14.304], [1.423, 7.445, 20.964], [6.439, 8.509, 17.975], [5.166, 10.618, 20.188], [1.895, 9.899, 16.836], [8.048, 9.217, 22.978], [9.098, 2.006, 24.747], [7.003, 3.52, 21.37], [1.692, 3.947, 19.243], [5.686, 2.008, 24.0], [7.884, 3.756, 25.094], [2.742, 9.006, 24.931], [6.575, 7.261, 23.374], [5.986, 8.706, 20.544], [-0.012, 7.692, 17.208], [1.413, 10.752, 24.973], [3.64, 8.992, 23.101], [6.576, 3.757, 23.375], [0.915, 10.517, 21.034], [7.882, 7.25, 25.09], [0.29, 8.859, 21.828], [8.269, 8.22, 18.988], [-0.236, 9.401, 15.132], [2.128, 3.713, 23.135], [9.099, 5.507, 24.734], [9.678, 4.062, 21.145], [3.227, 2.441, 19.086], [2.738, 2.004, 24.92], [10.161, 3.748, 24.031], [2.284, 5.578, 21.426], [6.576, 10.758, 23.378], [8.083, 5.328, 23.033], [2.194, 7.379, 23.112], [7.881, 10.752, 25.1], [10.16, 7.254, 24.034], [10.16, 10.752, 24.042], [5.685, 9.008, 24.001], [0.373, 5.501, 25.807], [3.652, 5.483, 23.084], [3.631, 2.034, 23.06], [4.634, 7.175, 20.186], [1.214, 3.78, 21.257], [9.175, 6.481, 18.561], [6.887, 10.357, 18.905], [9.098, 9.006, 24.743], [8.031, 9.18, 20.843], [2.74, 5.508, 24.919], [7.714, 7.224, 21.606], [1.922, 4.682, 16.832], [2.166, 10.713, 22.982], [-0.149, 2.249, 18.413], [4.649, 1.121, 16.419], [6.166, 4.037, 19.53], [4.612, 10.764, 22.289], [0.372, 2.006, 25.816], [8.732, 2.172, 21.059], [5.509, 6.846, 18.439], [7.904, 2.536, 19.228], [3.153, 8.667, 21.053], [1.411, 3.753, 24.967], [0.371, 9.001, 25.814], [2.171, 2.114, 17.302], [2.822, 1.189, 15.518], [2.872, 2.52, 21.097], [0.318, 1.924, 21.472], [4.513, 9.297, 18.597], [8.572, 5.576, 21.234], [7.341, 1.408, 16.424], [2.86, 5.011, 14.815], [2.843, 5.294, 18.319], [3.637, 6.091, 15.856], [0.515, 3.4, 17.332], [8.458, 4.532, 15.202], [0.161, 9.345, 16.738], [9.958, 4.808, 17.661], [2.761, 6.92, 19.139], [9.546, 10.369, 17.538], [7.822, 5.374, 19.485], [1.159, 1.254, 14.322], [0.393, 3.391, 12.858], [5.206, 5.384, 20.699], [4.254, 4.143, 18.531], [6.956, 10.961, 21.354], [7.205, 5.247, 16.044], [1.083, 9.064, 19.402], [2.708, 9.39, 18.661], [7.89, 1.163, 18.085], [3.128, 3.25, 14.905], [10.223, 6.508, 20.258], [5.992, 5.559, 14.933], [2.883, 10.971, 19.677], [6.288, 9.453, 16.282], [1.302, 5.499, 14.474], [7.772, 6.768, 16.84]]}, "run_times": ["melt and quench of 2 cells with the learned potential PET-MAD, 64 runs (172 atoms): 3,094 to 6,171 s each on 4 vCPUs (AMD EPYC, Intel Xeon).", "r²SCAN relaxation, 128 runs (172 atoms): 133 to 1,219 s each on 16 vCPUs (AMD EPYC, Intel Xeon).", "HSE06 single point, 4 runs (172 atoms): 680 to 1,584 s each on 16 vCPUs (AMD EPYC, Intel Xeon)."]}